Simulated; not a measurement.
{"formula": "Mn5Ti(PO4)6", "space_group": "P1", "property": "Bader charges", "method": {"name": "r²SCAN+U (U = 1.7 eV on Mn and 1.4 eV on Ti), with Bader's analysis of the density", "program": "our DFT code", "known_error": "In our tests on over 100 crystals, our DFT code's and VASP's mean charges of an element differed by 0.01 e in the median, and by about 0.3 e at most, in perchlorates, where our DFT code's match a calculation with all the electrons."}, "notes": ["Sites are numbered by element in the order of the structure's list, and are given only where an element's atoms differ by 0.05 e or more.", "A Bader charge is not an oxidation state: in a salt it's usually smaller, and in an alloy it also counts how the atoms share the space.", "Our own script averages the atoms' charges, and gives any maximum of the density on a bond between two like atoms of a non-metal or metalloid to those atoms.", "The remaining notes are on the crystal's structure and ground state.", "In our tests on oxides of divalent Mn or Ni, the gap in r²SCAN with a U was mostly too narrow, by up to 1.8 eV.", "r²SCAN+U can choose the wrong magnetic order, or give one to a crystal that really has none.", "With a U, an order of the d orbitals can distort a crystal far more than it really does."], "caution": "The crystal's structure or ground state is in some doubt; see the notes after the results.", "values": {"mean_charges_e": {"Mn": 1.88, "Ti": 2.49, "P": 3.9, "O": -1.47}, "charges_of_unlike_sites_e": {"Mn1": 1.64, "Mn2": 1.99, "Mn3": 1.98, "Mn4": 1.64, "Mn5": 2.13, "O1": -1.44, "O2": -1.45, "O3": -1.44, "O4": -1.54, "O5": -1.48, "O6": -1.47, "O7": -1.47, "O8": -1.48, "O9": -1.54, "O10": -1.42, "O11": -1.43, "O12": -1.43, "O13": -1.48, "O14": -1.48, "O15": -1.54, "O16": -1.5, "O17": -1.5, "O18": -1.5, "O19": -1.42, "O20": -1.42, "O21": -1.42, "O22": -1.52, "O23": -1.47, "O24": -1.47}, "mean_basin_volumes_Å3": {"Mn": 9.1, "Ti": 6.7, "P": 2.8, "O": 15.2}}, "structure": {"cell": {"a": 8.373, "b": 8.446, "c": 8.545, "alpha": 119.58, "beta": 118.69, "gamma": 90}, "sites": [["Mn", "1a", 0, 0, 0], ["Mn", "1a", 0.0652, 0.3504, 0.7041], ["Mn", "1a", 0.4298, 0.1433, 0.2924], ["Mn", "1a", 0.4994, 0.4967, 0.994], ["Mn", "1a", 0.5687, 0.8532, 0.7124], ["Ti", "1a", 0.9336, 0.6379, 0.2864], ["P", "1a", 0.241, 0.7403, 0.78], ["P", "1a", 0.2524, 0.0391, 0.5031], ["P", "1a", 0.267, 0.4626, 0.2202], ["P", "1a", 0.7413, 0.2386, 0.1962], ["P", "1a", 0.7455, 0.9572, 0.4983], ["P", "1a", 0.7487, 0.5419, 0.7929], ["O", "1a", 0.0711, 0.667, 0.5518], ["O", "1a", 0.0732, 0.8801, 0.3917], ["O", "1a", 0.0784, 0.5039, 0.1877], ["O", "1a", 0.2073, 0.8984, 0.9403], ["O", "1a", 0.2361, 0.0475, 0.32], ["O", "1a", 0.2424, 0.268, 0.1962], ["O", "1a", 0.2584, 0.5739, 0.811], ["O", "1a", 0.2614, 0.2327, 0.6757], ["O", "1a", 0.2918, 0.4455, 0.0486], ["O", "1a", 0.4306, 0.8069, 0.8115], ["O", "1a", 0.4346, 0.0013, 0.6258], ["O", "1a", 0.4389, 0.6224, 0.4413], ["O", "1a", 0.5571, 0.1875, 0.1779], ["O", "1a", 0.5636, 0.9874, 0.3662], ["O", "1a", 0.5684, 0.3861, 0.5947], ["O", "1a", 0.7346, 0.4059, 0.1647], ["O", "1a", 0.7429, 0.7611, 0.3341], ["O", "1a", 0.7478, 0.577, 0.9894], ["O", "1a", 0.7499, 0.0717, 0.007], ["O", "1a", 0.7535, 0.94, 0.6754], ["O", "1a", 0.76, 0.7385, 0.8157], ["O", "1a", 0.9229, 0.2851, 0.3974], ["O", "1a", 0.9279, 0.1181, 0.6262], ["O", "1a", 0.9342, 0.5078, 0.813]], "relaxed_in": "r²SCAN+U (U = 1.7 eV on Mn and 1.4 eV on Ti)", "starting_structure": "a calculated one from the Materials Project"}, "ground_state": {"method": "r²SCAN+U", "program": "our DFT code", "energy_above_hull_meV_per_atom": 37, "magnetic_order": "ferrimagnetic"}, "notes_on_the_results": {"notes": ["The remaining notes are on the crystal's structure and ground state.", "The crystal's relaxation began in space group R3 with 36 atoms in the primitive cell, and didn't keep that symmetry."]}, "run_times": {"this_property": ["Our DFT code, r²SCAN+U single point with Bader charges (36 atoms, 144 k-points, spin-polarised): 5.0 min on 16 vCPUs (AMD EPYC)."]}}